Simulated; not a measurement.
{"fragment": "N2", "formula": "N2", "covered_by": "NH*, 10 in the cell, or 9.1 a nm²", "face": "Ir(211)", "about": "Part of a network of reactions for the thermal atomic layer deposition of Ir on itself. The slab was cut from the crystal at rev-vdW-DF2's lattice (a = 3.859 Å), and is 8.5 Å thick, with its lowest 50% of atoms held. It has (111) terraces three atoms wide, between (100) steps. In rev-vdW-DF2's tests of this slab with Cl, CO and an adatom, a finer k-mesh than the energies' moved an energy of adsorption by up to 0.008 eV (0.4%), a wider cell (where the site was the same) by 0.009 eV (0.5%), and more held layers by 0.02 eV (1.2%), where the percentages are of those energies' mean size.", "method": "Plane-wave PAW DFT in our DFT code. rev-vdW-DF2 made the structures and vibrations, from starts that learned potentials proposed, and r²SCAN+rVV10, optB88-vdW and RPBE are single points on those structures. optB88-vdW is close kin to rev-vdW-DF2, so their agreement shows little. RPBE has no dispersion, so it binds large fragments too weakly, to the slab and to each other. A star marks what is adsorbed. Energies are electronic, with no zero-point energy unless they say so. PET-MAD ran with D3 dispersion. The slab is Ir72, with its lowest 36 atoms held, in a cell of 1.09 nm² by 25 Å, with a dipole correction. Its k-mesh is 2×2 shifted for structures and 3×3 shifted for energies, which are extrapolated from a Gaussian smearing of 0.2 eV. Each energy had a search for lower electronic states. rev-vdW-DF2's also tested for a magnet, and the other methods have spin only where it found one. In a bond or a structure the slab's atoms are marked (s) and the layer's (l), and z is from the slab's highest atom under the layer alone. Atoms count as bonded within 1.22 times the sum of their covalent radii plus 0.1 Å, and hollows of different stacking aren't told apart. Wavenumbers are with the slab held still, so by the reduced mass the stretch of a bond to one of its atoms is too low, by up to about half where that atom is much the lighter. The layer is held still too, so the stretch of a heavy atom's bond to one of its light atoms can be several times too low. The layer's copies are spectators, and whatever the equation names is added to them. Every structure has that same count, which stay whole on the slab but are arranged anew, and its energy is taken against the layer alone, as its own search arranged it, which needn't be the lowest way. What is added can squeeze the spectators into the rest of a small cell, which can cost more than on a wide face at this coverage. Only a metal atom that is added, bare or in a complex, may bond to spectators, and not if one of its ligands is their like. Any other bond to one counts as another species, and so as another step. Whether such a layer would form, or last at a process's temperature, isn't tested here.", "the_layer_alone_in_rev-vdW-DF2": {"copies_by_their_bonds": {"N to 3 Ir": 5, "N to 2 Ir": 5}}, "known_errors": ["Against 9 binding energies of H, O and small molecules on Ru, Rh and Ir, derived from measurements, the mean absolute error was 0.33 eV (29% of the mean size) in rev-vdW-DF2, 0.49 (43%) in r²SCAN+rVV10, 0.33 (29%) in optB88-vdW and 0.29 (25%) in RPBE. In rev-vdW-DF2, all of them were too strong. RPBE's error is mostly that of NH₃ and two alkanes, which it binds too weakly or not at all. In rev-vdW-DF2, 7 differences between them of over 0.2 eV (0.61 on average) were 25% off, and 100% had the right sign. So rev-vdW-DF2 missed our pass mark (0.2 eV and 25%, with differences under 50% off and 85% right in sign). Trends between faces are barely tested. No measured case had a halogen, a precursor or a large ligand, or was on Mo or a compound.", "That check is of clean faces. Among spectators only two values were checked, water's binding among O on Ru and CO's barrier to burning among O on Rh (with 0.44 of a layer, against the measured 0.5), and the mean absolute error was 0.18 eV (20% of the mean size) in rev-vdW-DF2, 0.33 (37%) in r²SCAN+rVV10, 0.18 (21%) in optB88-vdW and 0.27 (30%) in RPBE. These are too few for a pass.", "A lower arrangement may exist. A fragment that is no step's reactant has seldom had such a start.", "Of 161 random states and tops on covered faces, a search twice as long from another seed found one lower by over 0.1 eV for 29 (18%), by 1.12 eV at most, and only a higher one for 25. It found one for 1 of the 2 that had none.", "In 14 random cases with no spin in the narrower cells, VASP's r²SCAN+rVV10 gave the saddles' heights over their two ends within 0.008 eV of this program's on average (1.0% of their mean size), and 0.04 eV at worst."], "search": "The learned potential PET-MAD relaxed 68 starts, and then 32 changes to the lowest. Some were set aside, as two spectators came within bonding distance (1 start). Another learned potential relaxed the lowest again. DFT relaxed 5 of the proposed structures.", "reaction": "N2(g) → N2*", "its_energy_eV": {"covered": {"rev-vdW-DF2": -0.32, "r²SCAN+rVV10": -0.43, "optB88-vdW": -0.36, "RPBE": 0.2, "range": "0.63 eV, 192% of their mean size (0.11 eV without RPBE)", "signs": "differ, but only by RPBE's"}, "clean": {"rev-vdW-DF2": -0.99, "r²SCAN+rVV10": -1.13, "optB88-vdW": -0.95, "RPBE": -0.62}}, "rise_from_the_clean_face_eV": {"rev-vdW-DF2": 0.67, "r²SCAN+rVV10": 0.7, "optB88-vdW": 0.59, "RPBE": 0.82, "range": "0.23 eV, 33% of their mean size (0.11 eV without RPBE)", "signs": "agree"}, "in_rev-vdW-DF2": {"bonded": "N to 1 Ir", "bonded_on_the_clean_face": "N to 1 Ir", "bonds_to_the_slab_Å": {"N2–Ir(s)": [1.91]}, "own_bonds_Å": {"N1–N2": 1.12}, "bader_charge_e": -0.25, "bader_charges_e": {"N1": 0.0, "N2": -0.25}, "work_function_eV": {"the_layer_alone": 3.67, "with_it": 3.98}, "wavenumbers_cm-1": "75 99 385 392 395 2108", "to_the_nearest_spectators_Å": ["N1–H(l) 2.49", "N2–N(l) 3.50", "N2–N(l) 3.87"], "structure_Å": "N1 0.00 0.00 2.10; N2 0.23 0.28 1.03; Ir(s) 0.60 0.73 -0.78; H(l) -1.58 -1.93 2.11; N(l) 2.44 2.99 1.19; N(l) 4.06 0.63 1.42"}, "run_times": ["a search for a fragment's layers with the learned potential PET-MAD (120 atoms): 3,368 s on 16 vCPUs (AMD EPYC).", "anneals by molecular dynamics, and relaxations with a learned potential, and not DFT (92 atoms): 101 s on one shared H100.", "relaxations with a learned potential, and not DFT, 2 runs (92 to 94 atoms): 2 to 3 s each on one shared H100.", "rev-vdW-DF2 relaxation of a slab in our DFT code, 10 runs (92 to 94 atoms): 107 to 417 s each on 16 vCPUs (AMD EPYC, Intel Xeon).", "rev-vdW-DF2 single point on a slab in our DFT code, with a search for lower electronic states, 4 runs (92 to 94 atoms): 28 to 725 s each on 16 vCPUs (AMD EPYC, Intel Xeon).", "a search for a fragment's poses with the learned potential PET-MAD (74 atoms): 166 s on 16 vCPUs (AMD EPYC).", "a search for a fragment's poses among spectators with the learned potential PET-MAD (94 atoms): 382 s on 16 vCPUs (AMD EPYC).", "r²SCAN+rVV10 single point on a slab in our DFT code, with a search for lower electronic states, 2 runs (92 to 94 atoms): 157 to 278 s each on 16 vCPUs (AMD EPYC).", "optB88-vdW single point on a slab in our DFT code, with a search for lower electronic states, 2 runs (92 to 94 atoms): 52 to 80 s each on 16 vCPUs (AMD EPYC).", "RPBE single point on a slab in our DFT code, with a search for lower electronic states, 2 runs (92 to 94 atoms): 33 to 60 s each on 16 vCPUs (AMD EPYC, Intel Xeon).", "rev-vdW-DF2 force constants of an adsorbate by finite differences in our DFT code (94 atoms): 246 s on 16 vCPUs (AMD EPYC)."]}